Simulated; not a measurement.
{"formula": "ZrI2", "space_group": "P2_1/m", "property": "relaxed structure and formation energy", "method": {"name": "r²SCAN+rVV10", "program": "our DFT code", "known_error": "On layered crystals in our tests, it missed measured formation enthalpies by 0.08 eV per atom and volumes by 1.9% on average. Its competing phases and elements may have used any of our builds. Put on one zero, their energies agreed within 0.13 meV per atom in nine of ten, but about one magnetic run in fifty ended in another state."}, "notes": ["A learned potential took the relaxation's first steps, and DFT finished it. No distortion of lower symmetry was looked for, except any that an order of spins or orbitals brings, so the crystal may be unstable against one.", "The values with spin–orbit coupling rest on a further run, with no atom moved. All the others leave it out. In our tests on six compounds, our DFT code and VASP differed by 0.01 eV per atom on average in the coupling's effect on the formation energy.", "The hull is built from a list of measured and predicted phases of these elements, in the same method. Most of those were relaxed by a learned potential and then loosely by DFT, which in a few left the potential's cell as it was.", "In our tests the cohesive energies of 22 transition metals missed by 0.4 eV per atom on average, and a compound carries its elements' errors in proportion.", "A label such as Zr1 counts that element's sites, in the structure's order."], "caution": "Some of these results are doubtful; see the notes after them.", "structure": {"cell": {"a": 6.863, "b": 3.75, "c": 15.07, "beta": 95.69}, "sites": [["Zr", "2e", 0.1866, 0.25, 0.497], ["Zr", "2e", 0.6877, 0.25, 0.0034], ["I", "2e", 0.1032, 0.25, 0.1092], ["I", "2e", 0.3877, 0.25, 0.8533], ["I", "2e", 0.5547, 0.25, 0.3908], ["I", "2e", 0.9494, 0.25, 0.6466]], "relaxed_in": "r²SCAN+rVV10", "before_relaxation": {"source": "a measured one from the Crystallography Open Database", "space_group": "P2_1/m", "cell": {"a": 6.821, "b": 3.741, "c": 14.937, "beta": 95.66}, "sites": [["Zr", "2e", 0.188, 0.25, 0.4969], ["Zr", "2e", 0.6892, 0.25, 0.0036], ["I", "2e", 0.1031, 0.25, 0.1095], ["I", "2e", 0.3881, 0.25, 0.8528], ["I", "2e", 0.5545, 0.25, 0.3901], ["I", "2e", 0.9498, 0.25, 0.6473]]}}, "values": {"formation_energy_eV_per_atom": -1.048, "energy_above_hull_meV_per_atom": 0, "cohesive_energy_eV_per_atom": 4.01, "band_gap_eV": 0.28, "gap_is_direct": false, "least_direct_gap_eV": 0.39, "density_g_per_cm3": 5.94, "volume_Å3_per_atom": 32.16, "magnetic_order": "none", "formation_energy_with_spin_orbit_eV_per_atom": -1.03, "band_gap_with_spin_orbit_eV": 0.28, "least_direct_gap_with_spin_orbit_eV": 0.39, "dimensions_of_bonding": 2, "is_polar": false, "nearest_neighbours_Å": {"Zr–I": 2.9}, "neighbours": {"Zr1": "6 I at 2.91 to 3.12 Å and 4 Zr (2 at 3.18 and 2 at 3.75 Å) [ZrI₆ octahedron, angles 78 to 114°]", "Zr2": "6 I at 2.90 to 3.13 Å and 4 Zr (2 at 3.18 and 2 at 3.75 Å) [ZrI₆ octahedron, angles 78 to 114°]", "I1": "3 Zr (2 at 2.99 and 1 at 3.13 Å)", "I2": "3 Zr (1 at 2.90 and 2 at 2.94 Å)", "I3": "3 Zr (2 at 2.99 and 1 at 3.12 Å)", "I4": "3 Zr (1 at 2.91 and 2 at 2.94 Å)"}, "lowest_mixture_of_other_formulas": [{"formula": "Zr2I3", "space_group": "C2/m", "share_of_atoms": 0.556, "formation_energy_eV_per_atom": -0.903, "structure_is_from": "Alexandria"}, {"formula": "ZrI3", "space_group": "Pmmn", "share_of_atoms": 0.444, "formation_energy_eV_per_atom": -1.113, "structure_is_from": "the Materials Project"}], "energy_above_that_mixture_meV_per_atom": -52}, "measured": ["Measured at an unlisted temperature: a = 6.821 Å, b = 3.741 Å, c = 14.937 Å and β = 95.66° (Guthrie and Corbett, Journal of Solid State Chemistry 37, 256, 1981; COD 1537359). The relaxed volume is 1.8% larger. In the measured cell, the relaxed fractional coordinates put every atom within 0.02 Å of its measured place.", "Measured: band gap 0.1 eV (α (β-MoTe2 type), approximate, electrical).", "Measured on ZrI2 (phase not stated): formation enthalpy -259.41 kJ/mol (298 K).", "Measured on ZrI2 (phase not stated): formation enthalpy -259 kJ/mol (298 K).", "Measured on ZrI2 (phase not stated): formation enthalpy -62 kcal/mol (298 K).", "Measured: volume 31.61 Å³/atom (diffraction)."], "notes_on_the_results": {"notes": ["With a gap as narrow as this crystal's, r²SCAN+rVV10 can put the wrong valley lowest, as it does in Ge.", "Through its 6 I, each Zr shares edges with 6 Zr.", "The strongest bonds, judged by their lengths, form layers, and the shortest contact between those is I–I at 4.11 Å.", "The formation energy is relative to ω-Zr (lower in r²SCAN+rVV10 than its usual form) and solid I₂.", "Another structure of this formula, a measured one (COD 4344218) in space group Pmn2_1, is level with the crystal, and has nearly the same volume.", "The relaxed crystal is itself among the listed phases, one from the Materials Project, and the Materials Project or the COD lists a sample in its space group.", "No lower state came from starting with parallel or opposed spins.", "The band gap is indirect, from a point near k = (0, 0.14, 0) to a point near k = (0.49, 0.14, 0.01). The least direct gap lies at a point near k = (0, 0.15, 0). Here k is in the reciprocal axes of the conventional cell.", "Spin–orbit coupling changes the gap by at most a third, and on average narrows the direct gaps by under a third of the least one, so the bands are taken not to be inverted by it.", "In r²SCAN+rVV10, a gap as narrow as this crystal's is often half the real one, or less."]}, "run_times": {"relaxation_and_ground_state": ["Our DFT code, r²SCAN+rVV10 single point, 5 runs (12 atoms): from 12 s (30 k-points, light settings) to 26 s (30 k-points, spin-polarised, light settings) on 4 vCPUs (AMD EPYC), summing to 89 s.", "Our DFT code, r²SCAN+rVV10 single point (12 atoms, 128 k-points): 13 s on 16 vCPUs (AMD EPYC).", "Our DFT code, r²SCAN+rVV10 relaxation, 2 runs (12 atoms): 10 s (100 k-points, 2 steps) and 16 s (48 k-points, 7 steps) on 16 vCPUs (AMD EPYC).", "Our DFT code, r²SCAN+rVV10 single point with band energies, 3 runs (12 atoms, 60 k-points): from 8 s (bands at 24 k-points) to 18 s (bands at 126 k-points) on 16 vCPUs (AMD EPYC), summing to 34 s.", "Our DFT code, r²SCAN+rVV10+SOC single point with band energies, 2 runs (12 atoms, 30 k-points): 22 s (bands at 17 k-points) and 31 s (with a search for the band edges over many further k-points) on 16 vCPUs (AMD EPYC).", "Together these used 40 vCPU-minutes."]}}